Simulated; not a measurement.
{"formula": "LiHo3Ge2O8F2", "space_group": "C2/c", "property": "lattice thermal conductivity", "of": {"temperature_K": 300}, "method": {"name": "the phonons' Boltzmann equation with three-phonon, four-phonon and isotope scattering, and wave-like tunnelling between branches, on forces from r²SCAN", "program": "Our DFT code, phono3py 4.13 and FourPhonon 1.3, with our own scripts for the force constants", "known_error": "In our test of r²SCAN near 300 K on 44 crystals that are bonded in three dimensions, it lay typically 13% above single crystals' measured values and 50% above polycrystals', and one in ten was off by a factor of 2."}, "notes": ["The conductivity is a mean over directions, for the perfect lattice as it is at 0 K, whether or not that survives to this temperature.", "The force constants were fitted to the forces in 70 randomly displaced supercells, with Born charges found by perturbation theory in our DFT code with r²SCAN.", "The strongest bonds set the cubic forces' share, which says little of a loosely held atom.", "The carriers' medians are weighted by the heat that each mode carries, and that of the free path needn't be the product of the other two. These medians follow whichever modes still carry the heat, so more scattering can raise them.", "Branches are counted from the lowest at each wavevector.", "The phonons' mesh has 162 wavevectors, and a listed mode's share of the heat is that of all its equivalent wavevectors together. The modes nearest Γ also stand for the longer waves that the mesh misses, so their shares, and those of the lowest frequencies, depend on the mesh.", "Tunnelling between branches is in the conductivity, and is left out of the shares of the heat and of the medians.", "The 4f levels of Ho, which scatter phonons and hold heat in a real crystal, are left out.", "An element's sites are numbered in the order in which the structure lists them.", "Wavevectors q are in the reciprocal axes of the conventional cell.", "Our tests of these vibrations against measurement had no crystal with a partly filled 4f shell in the core.", "The remaining notes are on the crystal's structure and ground state.", "Ho is calculated as trivalent, with its 4f electrons held in the core, so their moment and levels are left out. Its PAW file is pslibrary's, regenerated with an added f projector that was set by agreement with VASP.", "The gap in r²SCAN is usually too narrow, but the 4f levels that are left out, above all Pr's and Tb's, can really lie inside a wide gap, and make the real one narrower still."], "values": {"conductivity_W_per_m_K": 2.7, "conductivity_by_axis_W_per_m_K": {"a": 2.6, "b": 2.6, "c": 2.8}, "isotopically_pure_conductivity_W_per_m_K": 2.7, "conductivity_in_100_nm_grains_W_per_m_K": 2.0, "conductivity_by_axis_within_one_100_nm_grain_W_per_m_K": {"a": 2.0, "b": 2.0, "c": 2.1}, "frequency_below_which_heat_is_carried_in_100_nm_grains_cm-1": {"50%": 53, "90%": 195}, "percent_of_heat_by_the_lowest_three_branches_in_100_nm_grains": 71, "lattice_thermal_diffusivity_mm2_per_s": 1.0, "isochoric_heat_capacity_MJ_per_m3_K": 2.65, "heat_carriers": {"median_free_path_nm": 38, "median_speed_km_per_s": 2.8, "median_lifetime_ps": 12, "percent_of_heat_capacity_that_carries_half_the_heat": 0.43}, "frequency_below_which_heat_is_carried_cm-1": {"50%": 47, "90%": 128}, "percent_of_heat_by_frequency_cm-1": {"0 to 25": 10, "25 to 50": 43, "50 to 75": 29, "75 to 100": 5, "100 to 125": 3, "125 to 150": 1, "150 to 175": 1, "175 to 200": 1, "200 to 225": 1, "225 to 250": 1, "over 250": 5}, "percent_of_heat_by_branch": {"1": 26, "2": 30, "3": 23, "4": 3, "5": 2, "6": 1, "7 to 96": 15}, "modes_that_carry_the_most_heat": [{"branch": 3, "at": "q = (0, 1/9, 0)", "equivalent_wavevectors": 2, "frequency_cm-1": 39, "speed_km_per_s": 5.1, "lifetime_ps": 23, "percent_of_heat": 5.2}, {"branch": 3, "at": "q = (1/3, 0, −1/3)", "equivalent_wavevectors": 2, "frequency_cm-1": 52, "speed_km_per_s": 5.1, "lifetime_ps": 12, "percent_of_heat": 4.2}, {"branch": 2, "at": "q = (1/3, 1/9, 0)", "equivalent_wavevectors": 4, "frequency_cm-1": 35, "speed_km_per_s": 2.9, "lifetime_ps": 28, "percent_of_heat": 4.2}, {"branch": 1, "at": "q = (1/3, 0, 0)", "equivalent_wavevectors": 2, "frequency_cm-1": 24, "speed_km_per_s": 2.9, "lifetime_ps": 40, "percent_of_heat": 3.7}, {"branch": 3, "at": "q = (1/3, 1/9, −1/3)", "equivalent_wavevectors": 4, "frequency_cm-1": 65, "speed_km_per_s": 4.6, "lifetime_ps": 8.5, "percent_of_heat": 3.5}, {"branch": 2, "at": "q = (1/3, 1/9, −1/3)", "equivalent_wavevectors": 4, "frequency_cm-1": 36, "speed_km_per_s": 2.8, "lifetime_ps": 22, "percent_of_heat": 3.4}, {"branch": 3, "at": "q = (1/3, 0, 0)", "equivalent_wavevectors": 2, "frequency_cm-1": 42, "speed_km_per_s": 4.7, "lifetime_ps": 13, "percent_of_heat": 3.2}, {"branch": 1, "at": "q = (1/3, 1/9, 0)", "equivalent_wavevectors": 4, "frequency_cm-1": 33, "speed_km_per_s": 2.9, "lifetime_ps": 21, "percent_of_heat": 3.0}], "heat_capacity_weighted_anharmonic_linewidth_percent_of_frequency": 2.8, "cubic_forces_at_classical_thermal_displacements_percent_of_harmonic": 15, "four_phonon_percent_of_heat_carrying_phonons_scattering": 9, "tunnelling_percent_of_conductivity": 17}, "structure": {"cell": {"a": 17.533, "b": 5.04, "c": 11.574, "beta": 130.71}, "sites": [["Li", "4c", 0.25, 0.25, 0], ["Ho", "4e", 0, 0.7104, 0.25], ["Ho", "8f", 0.1212, 0.2939, 0.1496], ["Ge", "8f", 0.1455, 0.2645, 0.4901], ["O", "8f", 0.0329, 0.4229, 0.4283], ["O", "8f", 0.1321, 0.0796, 0.9756], ["O", "8f", 0.1556, 0.4313, 0.3665], ["O", "8f", 0.2285, 0.4055, 0.6712], ["F", "8f", 0.0701, 0.0929, 0.6676]], "relaxed_in": "r²SCAN", "starting_structure": "a measured one from the Crystallography Open Database"}, "ground_state": {"method": "r²SCAN", "program": "our DFT code", "energy_above_hull_meV_per_atom": 7, "magnetic_order_without_4f_moments": "none"}, "notes_on_the_results": {"notes": ["The conductivity would be 8% higher without four-phonon scattering, and unchanged in the relaxation-time approximation.", "Our own correction for the longest sound waves, which phono3py's mesh samples poorly, gives 18% of the conductivity.", "The grains' walls are taken to scatter every phonon. The conductivity in grains includes 0.46 W/(m K) of tunnelling, which was calculated again with the walls' scattering added to the modes' widths. The values by axis within one grain include tunnelling.", "Tunnelling isn't calculated again for the mean values without four-phonon scattering and with one isotope of each element, but is held at 0.46 W/(m K).", "By the fitted force constants, the lowest optical mode at Γ is 84 cm⁻¹, with 64% of its kinetic energy on Ho (63% on Ho2), 15% on F and 12% on O; and the lowest mode of the waves that double the cell, at q = (1, 0, 1/2), is 55 cm⁻¹, with 66% of its kinetic energy on Ho (40% on Ho2 and 26% on Ho1), 15% on Ge and 13% on O. A mode can be low because its atoms are heavy, so these shares needn't show which atom is held most loosely.", "A separate calculation of its harmonic spectrum, by frozen waves, found no imaginary mode at its own wavevectors."]}, "run_times": {"this_property": ["Drawing of randomly displaced supercells: 4 s on 4 vCPUs (AMD EPYC).", "Our DFT code, r²SCAN single point, 74 runs: from 10 s (96 atoms, 3 k-points) to 74 s (160 atoms, 2×2×2 k-mesh) on 16 vCPUs (AMD EPYC), summing to 34 min.", "Our DFT code, r²SCAN DFPT permittivity and Born charges with their ground state (32 atoms, 24 k-points, 24-point k-mesh for the field's response in a reduced basis): 3.9 min on 16 vCPUs (AMD EPYC).", "phono3py and FourPhonon, phonon Boltzmann transport with three-phonon scattering and randomly sampled four-phonon processes, after a fit of force constants to given forces (32 atoms, 162 three-phonon q-points): 18 min on 16 vCPUs (AMD EPYC).", "Together these used 15 vCPU-hours."]}}